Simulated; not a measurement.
{"formula": "Ta2RhSe6", "space_group": "C2/m", "property": "relaxed structure and formation energy", "method": {"name": "r²SCAN+rVV10", "program": "dft", "known_error": "On layered crystals in our tests, it missed measured formation enthalpies by 0.08 eV per atom and volumes by 1.9% on average. Its competing phases and elements may have used any of our builds. Put on one zero, their energies agreed within 0.13 meV per atom in nine of ten, but about one magnetic run in fifty ended in another state."}, "notes": ["A learned potential took the relaxation's first steps, and DFT finished it. No distortion of lower symmetry was looked for, except any that an order of spins or orbitals brings, so the crystal may be unstable against one.", "The values with spin–orbit coupling rest on a further run, with no atom moved. All the others leave it out.", "The hull is built from a list of measured and predicted phases of these elements, in the same method. Most of those were relaxed by a learned potential and then loosely by DFT, which in a few left the potential's cell as it was.", "In our tests the cohesive energies of 22 transition metals missed by 0.4 eV per atom on average, and a compound carries its elements' errors in proportion.", "The states at the Fermi level are averaged over about 0.1 eV.", "A label such as Se1 counts that element's sites, in the structure's order.", "The formation energy is relative to fcc Rh, bcc Ta and trigonal Se.", "Our list of phases has no other structure of this formula, so none was compared."], "structure": {"cell": {"a": 15.996, "b": 3.519, "c": 7.58, "beta": 109.65}, "sites": [["Rh", "2a", 0, 0, 0], ["Ta", "4i", 0.351, 0, 0.6939], ["Se", "4i", 0.1674, 0, 0.0759], ["Se", "4i", 0.1692, 0, 0.5697], ["Se", "4i", 0.4871, 0, 0.2316]], "relaxed_in": "r²SCAN+rVV10", "before_relaxation": {"source": "a calculated one from the Alexandria database", "space_group": "C2/m", "cell": {"a": 16.623, "b": 3.542, "c": 8.191, "beta": 113.75}, "sites": [["Rh", "2a", 0, 0, 0], ["Ta", "4i", 0.352, 0, 0.6977], ["Se", "4i", 0.167, 0, 0.0903], ["Se", "4i", 0.1702, 0, 0.5526], ["Se", "4i", 0.487, 0, 0.2148]]}}, "values": {"formation_energy_eV_per_atom": -0.783, "energy_above_hull_meV_per_atom": 56, "cohesive_energy_eV_per_atom": 5.08, "band_gap_eV": 0.0, "states_at_fermi_level_per_eV_per_atom": 0.3, "unenhanced_sommerfeld_coefficient_mJ_per_K2_per_mol_of_atoms": 0.7, "density_g_per_cm3": 7.76, "volume_Å3_per_atom": 22.32, "magnetic_order": "none", "formation_energy_with_spin_orbit_eV_per_atom": -0.78, "band_gap_with_spin_orbit_eV": 0.0, "states_at_fermi_level_with_spin_orbit_per_eV_per_atom": 0.3, "dimensions_of_bonding": 2, "is_polar": false, "nearest_neighbours_Å": {"Ta–Se": 2.46, "Rh–Se": 2.54}, "neighbours": {"Rh": "6 Se at 2.54 Å and 4 Ta at 3.23 Å [RhSe₆ octahedron, angles 80 to 100°]", "Ta": "6 Se at 2.46 to 2.74 Å and 2 Rh at 3.23 Å [TaSe₆ octahedron, uneven bonds, angles 83 to 101°]", "Se1": "1 Rh at 2.54 Å and 2 Ta at 2.56 Å", "Se2": "3 Ta (2 at 2.60 and 1 at 2.74 Å)", "Se3": "1 Ta at 2.46 Å and 2 Rh at 2.54 Å"}, "shortest_distances_of_other_pairs_Å": {"Rh–Rh": 3.52, "Ta–Ta": 3.52}, "lowest_mixture_of_other_formulas": [{"formula": "TaRhSe4", "space_group": "Pmn2_1", "share_of_atoms": 0.667, "formation_energy_eV_per_atom": -0.789, "structure_is_by_analogy": true}, {"formula": "TaSe2", "space_group": "P6_3/mmc", "share_of_atoms": 0.333, "formation_energy_eV_per_atom": -0.938, "structure_is_from": "the Materials Project"}], "energy_above_that_mixture_meV_per_atom": 56}, "notes_on_the_results": {"notes": ["Through its 6 Se, Rh shares edges with 2 Rh and 4 Ta. Through its 6 Se, Ta shares edges with 2 Rh and 4 Ta.", "The strongest bonds, judged by their lengths, form layers, and the shortest contact between those is Se–Se at 3.67 Å.", "No lower state came from starting with parallel or opposed spins. The first, coarse run had moments, which died in the relaxation."]}, "run_times": {"relaxation_and_ground_state": ["The learned potential PET-MAD, first guess at the structure, which DFT may not use (9 atoms): 14 s on 4 vCPUs (AMD EPYC).", "r²SCAN+rVV10 single point, 3 runs (9 atoms): from 11 s (192 k-points, light settings) to 20 s (60 k-points, spin-polarised) on 4 vCPUs (AMD EPYC), summing to 47 s.", "r²SCAN+rVV10 single point, 7 runs (spin-polarised, light settings): from 9 s (9 atoms, 160 k-points) to 35 s (18 atoms, 96 k-points) on 16 vCPUs (AMD EPYC), summing to 2.2 min.", "r²SCAN+rVV10 relaxation, 3 runs (9 atoms): from 24 s (450 k-points, 5 steps) to 39 s (192 k-points, spin-polarised, 9 steps) on 16 vCPUs (AMD EPYC), summing to 1.7 min.", "r²SCAN+rVV10 single point with band energies (9 atoms, 240 k-points, bands at 386 k-points): 17 s on 16 vCPUs (AMD EPYC).", "r²SCAN+rVV10 single point with density of states (9 atoms, 96 k-points, 768-point k-mesh for the density of states): 14 s on 16 vCPUs (AMD EPYC).", "r²SCAN+rVV10+SOC single point with density of states (9 atoms, 96 k-points, 768-point k-mesh for the density of states): 39 s on 16 vCPUs (AMD EPYC).", "Together these used 85 vCPU-minutes."]}}